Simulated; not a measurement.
{"formula": "Sr3Cu2Ga4", "space_group": "C2/m", "property": "plasma frequency and Fermi velocity", "method": {"name": "r²SCAN", "program": "The DFT code and BoltzTraP2 26.3.1", "known_error": "In our tests on 28 metals, its plasma frequencies missed the measured ones by 13% in the median and were mostly too high, most of all in the magnets Fe and FeSn, at 1.7 and 2.6 times the measured."}, "notes": ["BoltzTraP2 interpolated the bands from 845 irreducible k-points. The sums over the Fermi surface are at 300 K, without spin–orbit coupling. The plasma frequency is Drude's, unscreened. All electrons are taken to have one mean free path λ, which isn't calculated. Correlations that make electrons heavier are left out."], "values": {"plasma_frequency_eV": 3.15, "rms_fermi_velocity_1e5_m_per_s": 4.37, "resistivity_times_mean_free_path_1e-16_ohm_m2": 23.5, "lowest_plasma_frequency_eV": 2.15, "highest_plasma_frequency_eV": 3.99, "resistivity_times_mean_free_path_along_best_axis_1e-16_ohm_m2": 15.0, "resistivity_times_mean_free_path_along_worst_axis_1e-16_ohm_m2": 46.7}, "structure": {"cell": {"a": 11.516, "b": 4.275, "c": 9.202, "beta": 109.27}, "sites": [["Sr", "2a", 0, 0, 0], ["Sr", "4i", 0.4, 0, 0.3111], ["Cu", "4i", 0.3159, 0, 0.6933], ["Ga", "4i", 0.1556, 0, 0.4284], ["Ga", "4i", 0.2712, 0, 0.9361]], "relaxed_in": "r²SCAN", "starting_structure": "a calculated one from the Alexandria database"}, "ground_state": {"method": "r²SCAN", "program": "dft", "energy_above_hull_meV_per_atom": 54, "magnetic_order": "none"}, "notes_on_the_results": {"notes": ["The plasma frequency is 3.99 eV along b, 3.04 at 6° from c and 2.15 at 6° from the normal to the bc plane, with a root mean square of 3.15. On their own k-mesh, these sums have 0.47 states per eV and atom at the Fermi level.", "The resistivity times λ is 15.0 × 10⁻¹⁶ Ω m² along b, 25.3 at 6° from c and 46.7 at 6° from the normal to the bc plane, with a harmonic mean of 23.5."]}, "run_times": {"this_property": ["r²SCAN single point with band energies, 5 runs (9 atoms, 240 k-points): from 8 s (bands at 109 k-points) to 23 s (bands at 320 k-points) on 16 vCPUs, summing to 74 s.", "BoltzTraP2, band interpolation and Boltzmann transport, 3 runs (9 atoms, 7 bands): from 3 s (109 irreducible k-points) to 7 s (845 irreducible k-points) on 4 vCPUs (AMD EPYC), summing to 14 s.", "Together these used 21 vCPU-minutes."]}}